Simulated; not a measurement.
{"formula": "CdMnO2Cl", "space_group": "P2_1/m", "property": "Bader charges", "method": {"name": "r²SCAN+U (U = 1.7 eV on Mn), with Bader's analysis of the density", "program": "our DFT code", "known_error": "In our tests on over 100 crystals, our DFT code's and VASP's mean charges of an element differed by 0.01 e in the median, and by about 0.3 e at most, in perchlorates, where our DFT code's match a calculation with all the electrons."}, "notes": ["A Bader charge is not an oxidation state: in a salt it's usually smaller, and in an alloy it also counts how the atoms share the space.", "Our own script averages the atoms' charges, and gives any maximum of the density on a bond between two like atoms of a non-metal or metalloid to those atoms.", "The remaining notes are on the crystal's structure and ground state.", "In our tests on oxides, the gap in r²SCAN with a U missed measured ones by 0.5 eV on average, and was about as often too wide as too narrow.", "r²SCAN+U can choose the wrong magnetic order, or give one to a crystal that really has none."], "structure": {"cell": {"a": 6.204, "b": 3.7, "c": 7.865, "beta": 101.24}, "sites": [["Cd", "2e", 0.2343, 0.25, 0.0828], ["Mn", "2e", 1.0005, 0.25, 0.6399], ["O", "2e", 0.0548, 0.25, 0.4061], ["O", "2e", 0.9266, 0.25, 0.8559], ["Cl", "2e", 0.4182, 0.25, 0.7994]], "relaxed_in": "r²SCAN+U (U = 1.7 eV on Mn)", "starting_structure": "a calculated one from the Alexandria database"}, "values": {"mean_charges_e": {"Cd": 1.3, "Mn": 1.79, "O": -1.2, "Cl": -0.68}, "mean_basin_volumes_Å3": {"Cd": 16.2, "Mn": 10.2, "O": 14.4, "Cl": 29.2}}, "ground_state": {"method": "r²SCAN+U", "program": "our DFT code", "energy_above_hull_meV_per_atom": 80, "magnetic_order": "antiferromagnetic"}, "notes_on_the_results": {"notes": ["The basins leave out 5% of the cell, where the density is under 0.001 electrons per bohr³."]}, "run_times": {"this_property": ["Our DFT code, r²SCAN+U single point with Bader charges (20 atoms, 120 k-points, spin-polarised): 38 s on 16 vCPUs (Intel Xeon)."]}}